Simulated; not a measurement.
{"material": "amorphous Mg₀.₆Ta₀.₄O₁.₆ on 4H-SiC", "family": "amorphous insulators on GaN and silicon carbide", "design": {"channel": "4H-SiC", "host": "Mg", "guest": "Ta", "share": 0.4, "nitrogen": 0}, "what": "one cell of amorphous Mg₀.₆Ta₀.₄O₁.₆", "formula": "Mg27Ta18O72", "method": "Quenched from the melt with the learned potential PET-MAD, which also gave the vibrations, and relaxed with its cell in r²SCAN (our DFT code). The gap with vibrations is from one snapshot, so its difference from the gap at rest is noisy. A gap is at Γ. It passes over one filled level for every 20 anions, and up to as many empty ones that are spread over fewer than ten atoms. The optical permittivity is from r²SCAN in VASP.", "check_against_measurements": {"summary": "Barriers for holes were compared with 18 photoemission values from three groups, mostly of simple oxides on GaN. A change of insulator within one group's values was 0.63 eV off, against 1.03 eV for predicting no change, but among the metal oxides alone it was hardly better than predicting no change. Barriers for electrons failed the same check (1.6 eV off, no better than no change), and oxynitrides, the interface's own dipole and the other properties are unchecked.", "properties": {"barrier for holes": {"bar": "missed, with an error in a change of 0.63 eV, where 0.5 was allowed and predicting no change gives 1.03", "least_change_taken_as_resolved": "0.65 eV"}}, "failed": {"barrier for electrons": "an error in a change of 1.63 eV, against a bar of 0.50 and 1.60 for predicting no change"}}, "known_limit": "Against 12 measured cases on GaN and SiC, ten of this method's conduction edges were within about 0.8 eV, as often high as low. MgO's was about 3 eV too low, and that of an oxide of Al and Ti 1.5 eV too high. So a change in the barrier for electrons between insulators was no better than predicting none.", "caveats": ["By our own rule, a cell is partly crystallised if its cations' strongest Bragg peak is over half a perfect crystal's. Glassy ones have 0.15 to 0.4 of it, and some lie between.", "The hybrid's gaps of these glasses can miss those of real films by about 2 eV either way. Silica's is 9.9 eV against a measured 8.9 (Afanas'ev and Stesmans, 2000), and MgO's barriers on GaN are 2.3 eV for holes and 0.1 for electrons, against a measured 1.2 and 2.8 (Supardan and colleagues, 2019)."], "quench_ps": 14.1, "partly_crystallised": false, "density_g_cm3": 5.787, "optical_permittivity_zz": 3.4, "gap_ev": {"r2scan": 4.437, "hse06": 5.553, "dielectric_dependent_pbe0": 6.746, "dielectric_dependent_pbe0_with_vibrations": 6.589}, "cations": {"Mg": {"anions_around": 5.148, "median_bond_angstrom": 2.047}, "Ta": {"anions_around": 5.556, "median_bond_angstrom": 1.945}}, "largest_force_left_ev_angstrom": 0.039, "structure_from_learned_potential": {"lattice_angstrom": [[11.343, 0.0, 0.0], [0.0, 11.343, 0.0], [0.0, 0.0, 11.343]], "sites_fractional": [["O", 0.7493, 0.5114, 0.71], ["O", 0.1301, 0.54, 0.6804], ["O", 0.5589, 0.2148, 0.9969], ["O", 0.3747, 0.7833, 0.2922], ["Mg", 0.2416, 0.7714, 0.0382], ["O", 0.8839, 0.6312, 0.5385], ["O", 0.7319, 0.3654, 0.8819], ["Mg", 0.861, 0.4611, 0.9864], ["Ta", 0.0126, 0.6891, 0.1317], ["Mg", 0.1159, 0.8837, 0.5344], ["O", 0.5609, 0.6255, 0.5282], ["Mg", 0.7298, 0.6669, 0.0915], ["Mg", 0.6623, 0.4751, 0.5588], ["O", 0.5425, 0.3538, 0.483], ["Mg", 0.8931, 0.0545, 0.4859], ["O", 0.3478, 0.3162, 0.8147], ["Mg", 0.4052, 0.5635, 0.521], ["Ta", 0.4145, 0.3177, 0.6642], ["Mg", 0.8198, 0.1373, 0.2293], ["Mg", 0.9253, 0.8682, 0.3125], ["O", 0.9427, 0.1708, 0.3641], ["O", 0.9483, 0.4351, 0.8406], ["O", 0.9328, 0.4226, 0.3531], ["O", 0.6068, 0.0539, 0.8487], ["Mg", 0.9961, 0.5016, 0.5114], ["Ta", 0.1819, 0.4724, 0.0582], ["O", 0.5682, 0.4189, 0.2346], ["O", 0.7548, 0.3227, 0.59], ["O", 0.9027, 0.2953, 0.1698], ["O", 0.1157, 0.2389, 0.7648], ["O", 0.5116, 0.921, 0.5169], ["Mg", 0.9941, 0.1022, 0.786], ["O", 0.2785, 0.9545, 0.5931], ["Ta", 0.2149, 0.6578, 0.3365], ["Ta", 0.84, 0.9553, 0.0283], ["O", 0.9197, 0.9781, 0.8883], ["Ta", 0.4781, 0.0765, 0.9544], ["Mg", 0.5322, 0.738, 0.6586], ["O", 0.3509, 0.5562, 0.3499], ["O", 0.5363, 0.4808, 0.9745], ["O", 0.1344, 0.5428, 0.4144], ["O", 0.7667, 0.0973, 0.06], ["O", 0.4549, 0.8769, 0.7513], ["O", 0.9377, 0.8816, 0.5236], ["O", 0.2301, 0.9101, 0.1437], ["Mg", 0.5957, 0.9777, 0.6886], ["Ta", 0.4848, 0.8129, 0.1778], ["O", 0.4808, 0.9287, 0.0373], ["O", 0.1423, 0.9988, 0.8186], ["O", 0.8999, 0.7695, 0.7509], ["O", 0.72, 0.0447, 0.5554], ["O", 0.7215, 0.8084, 0.4448], ["Ta", 0.7768, 0.4135, 0.2727], ["Mg", 0.438, 0.3389, 0.9703], ["Ta", 0.8428, 0.3576, 0.7321], ["O", 0.3418, 0.4303, 0.0887], ["Ta", 0.0234, 0.2896, 0.2866], ["O", 0.7975, 0.9984, 0.3379], ["O", 0.9424, 0.9501, 0.1531], ["O", 0.3436, 0.175, 0.0252], ["O", 0.3596, 0.6524, 0.6693], ["Mg", 0.6469, 0.2027, 0.5481], ["Mg", 0.3938, 0.0891, 0.5149], ["O", 0.1279, 0.2979, 0.4345], ["Mg", 0.4625, 0.7785, 0.9014], ["O", 0.5333, 0.4265, 0.7172], ["O", 0.0773, 0.9575, 0.3697], ["O", 0.3692, 0.2806, 0.3062], ["O", 0.7074, 0.2576, 0.2951], ["O", 0.1968, 0.6368, 0.1517], ["O", 0.1553, 0.3911, 0.2132], ["O", 0.5927, 0.6848, 0.2063], ["O", 0.1453, 0.7964, 0.7036], ["O", 0.7738, 0.4988, 0.1359], ["Mg", 0.4798, 0.536, 0.1351], ["Mg", 0.6452, 0.6641, 0.383], ["Mg", 0.1099, 0.4121, 0.8078], ["Ta", 0.634, 0.5125, 0.8442], ["O", 0.5775, 0.9231, 0.2642], ["O", 0.2772, 0.2013, 0.5946], ["Mg", 0.2357, 0.1908, 0.8834], ["Ta", 0.2203, 0.651, 0.7524], ["O", 0.2057, 0.5628, 0.9048], ["Mg", 0.03, 0.8499, 0.8376], ["O", 0.1526, 0.3365, 0.9745], ["Mg", 0.2607, 0.4033, 0.3914], ["O", 0.5553, 0.1268, 0.4016], ["O", 0.2264, 0.7636, 0.4624], ["O", 0.0605, 0.7409, 0.2859], ["Mg", 0.7454, 0.7497, 0.8389], ["Ta", 0.5321, 0.2909, 0.3335], ["O", 0.417, 0.7087, 0.0582], ["Mg", 0.362, 0.8687, 0.4473], ["O", 0.025, 0.0937, 0.5988], ["O", 0.9881, 0.356, 0.6179], ["Ta", 0.2855, 0.928, 0.7571], ["O", 0.7575, 0.5993, 0.9321], ["O", 0.3292, 0.4166, 0.5605], ["O", 0.0082, 0.5319, 0.074], ["O", 0.0571, 0.7746, 0.9985], ["Ta", 0.1891, 0.0103, 0.2646], ["O", 0.2859, 0.7907, 0.8713], ["O", 0.7229, 0.5118, 0.3904], ["O", 0.8622, 0.726, 0.1823], ["Mg", 0.7143, 0.1908, 0.9128], ["O", 0.5722, 0.6714, 0.8203], ["Ta", 0.6487, 0.9636, 0.4156], ["Mg", 0.2785, 0.2629, 0.1593], ["O", 0.143, 0.1628, 0.2133], ["O", 0.3177, 0.0215, 0.3651], ["O", 0.8486, 0.1987, 0.7883], ["Ta", 0.8356, 0.7729, 0.5961], ["O", 0.7336, 0.8287, 0.9995], ["O", 0.6893, 0.8193, 0.6815], ["O", 0.3581, 0.0659, 0.8317], ["O", 0.5005, 0.172, 0.6375], ["Ta", 0.1109, 0.2327, 0.5928]]}, "structure_after_r2scan": {"lattice_angstrom": [[11.417, 0.245, -0.064], [0.245, 11.465, 0.012], [-0.064, 0.012, 11.11]], "sites_fractional": [["O", 0.7456, 0.5066, 0.7112], ["O", 0.126, 0.5419, 0.678], ["O", 0.5599, 0.2085, 0.9965], ["O", 0.3801, 0.7796, 0.3046], ["Mg", 0.2402, 0.7651, 0.037], ["O", 0.8844, 0.6342, 0.538], ["O", 0.7323, 0.3621, 0.8872], ["Mg", 0.864, 0.4544, 0.9981], ["Ta", 0.0129, 0.6919, 0.131], ["Mg", 0.1135, 0.8845, 0.5362], ["O", 0.5544, 0.6248, 0.5282], ["Mg", 0.7319, 0.6753, 0.0943], ["Mg", 0.6569, 0.4712, 0.5613], ["O", 0.5414, 0.3563, 0.4834], ["Mg", 0.8901, 0.0577, 0.4863], ["O", 0.3502, 0.3161, 0.8165], ["Mg", 0.4039, 0.56, 0.5203], ["Ta", 0.4164, 0.3201, 0.6638], ["Mg", 0.8219, 0.1411, 0.2254], ["Mg", 0.9341, 0.8759, 0.3139], ["O", 0.9461, 0.1695, 0.3591], ["O", 0.9458, 0.4307, 0.8455], ["O", 0.9304, 0.4195, 0.3554], ["O", 0.6068, 0.0512, 0.8424], ["Mg", 0.9998, 0.5027, 0.515], ["Ta", 0.1822, 0.4729, 0.058], ["O", 0.5712, 0.4233, 0.2346], ["O", 0.7556, 0.3166, 0.5899], ["O", 0.9011, 0.3008, 0.1615], ["O", 0.1168, 0.2357, 0.7659], ["O", 0.5087, 0.9365, 0.5136], ["Mg", 0.9985, 0.1032, 0.7907], ["O", 0.2721, 0.9546, 0.593], ["Ta", 0.2147, 0.6587, 0.3406], ["Ta", 0.8482, 0.9501, 0.0301], ["O", 0.921, 0.9805, 0.8877], ["Ta", 0.4808, 0.073, 0.9506], ["Mg", 0.5304, 0.7303, 0.6633], ["O", 0.3491, 0.5519, 0.3461], ["O", 0.5332, 0.4775, 0.978], ["O", 0.1326, 0.5457, 0.4136], ["O", 0.7698, 0.0912, 0.0591], ["O", 0.4535, 0.8728, 0.7499], ["O", 0.935, 0.8815, 0.5145], ["O", 0.244, 0.9032, 0.143], ["Mg", 0.5927, 0.9698, 0.6836], ["Ta", 0.4771, 0.8148, 0.1805], ["O", 0.4806, 0.9229, 0.0296], ["O", 0.1422, 0.9962, 0.8235], ["O", 0.899, 0.7738, 0.7497], ["O", 0.7202, 0.0394, 0.5564], ["O", 0.7161, 0.81, 0.4399], ["Ta", 0.7734, 0.4167, 0.2775], ["Mg", 0.4407, 0.3367, 0.9744], ["Ta", 0.8428, 0.355, 0.7346], ["O", 0.3412, 0.4288, 0.0919], ["Ta", 0.0223, 0.2889, 0.2823], ["O", 0.7951, 0.0024, 0.3333], ["O", 0.9582, 0.9565, 0.1542], ["O", 0.3486, 0.1745, 0.0275], ["O", 0.357, 0.6451, 0.6726], ["Mg", 0.649, 0.1995, 0.5509], ["Mg", 0.3977, 0.0944, 0.5069], ["O", 0.126, 0.2988, 0.433], ["Mg", 0.4606, 0.7777, 0.9047], ["O", 0.5323, 0.4257, 0.7189], ["O", 0.0856, 0.9577, 0.3709], ["O", 0.3721, 0.2825, 0.3066], ["O", 0.7109, 0.2612, 0.2963], ["O", 0.1959, 0.6358, 0.1522], ["O", 0.1539, 0.3881, 0.2138], ["O", 0.5944, 0.6931, 0.2083], ["O", 0.141, 0.7967, 0.7011], ["O", 0.7768, 0.5105, 0.1456], ["Mg", 0.472, 0.5389, 0.1376], ["Mg", 0.6413, 0.6658, 0.3864], ["Mg", 0.1041, 0.4117, 0.8009], ["Ta", 0.6335, 0.51, 0.8514], ["O", 0.5686, 0.9292, 0.2594], ["O", 0.2771, 0.2016, 0.5932], ["Mg", 0.2416, 0.1961, 0.8841], ["Ta", 0.2165, 0.6503, 0.7508], ["O", 0.2045, 0.5666, 0.9067], ["Mg", 0.0291, 0.852, 0.8335], ["O", 0.1561, 0.3402, 0.9709], ["Mg", 0.2552, 0.4038, 0.3875], ["O", 0.5602, 0.1323, 0.3959], ["O", 0.2289, 0.7611, 0.4694], ["O", 0.0624, 0.7456, 0.2869], ["Mg", 0.7473, 0.7429, 0.8373], ["Ta", 0.5339, 0.2943, 0.3311], ["O", 0.4144, 0.7064, 0.0625], ["Mg", 0.3588, 0.8715, 0.4543], ["O", 0.0262, 0.0919, 0.5981], ["O", 0.9888, 0.356, 0.6205], ["Ta", 0.284, 0.9271, 0.7589], ["O", 0.7565, 0.5941, 0.9362], ["O", 0.3267, 0.4168, 0.5581], ["O", 0.0086, 0.5361, 0.0749], ["O", 0.0556, 0.7761, 0.9959], ["Ta", 0.1885, 0.0081, 0.2583], ["O", 0.2856, 0.7877, 0.8695], ["O", 0.7213, 0.5134, 0.3987], ["O", 0.8643, 0.7414, 0.1793], ["Mg", 0.714, 0.1863, 0.9116], ["O", 0.5716, 0.6692, 0.8259], ["Ta", 0.6475, 0.966, 0.4086], ["Mg", 0.2778, 0.2593, 0.161], ["O", 0.1422, 0.1618, 0.2066], ["O", 0.3158, 0.0239, 0.3598], ["O", 0.851, 0.1978, 0.7921], ["Ta", 0.8348, 0.7764, 0.5913], ["O", 0.7425, 0.83, 0.993], ["O", 0.6853, 0.81, 0.6778], ["O", 0.3564, 0.0645, 0.829], ["O", 0.501, 0.1752, 0.6345], ["Ta", 0.1111, 0.2275, 0.5916]]}, "run_times": ["r²SCAN and HSE06 on the channel's crystal in our DFT code (8 atoms): 8 s on 16 vCPUs (Intel Xeon).", "melt, quench and vibrations of the glass with PET-MAD, 6 runs (117 atoms): 2,294 to 2,632 s each on 4 vCPUs (AMD EPYC).", "r²SCAN relaxation of the glass in our DFT code, 6 runs (117 atoms): 145 to 915 s each on 16 vCPUs (AMD EPYC, Intel Xeon).", "levels of the glass in our DFT code, once with HSE06 and twice with dielectric-dependent PBE0, 6 runs (117 atoms): 263 to 670 s each on 16 vCPUs (AMD EPYC, Intel Xeon).", "melt and quench of the insulator on the channel with PET-MAD, 10 runs (284 atoms): 1,357 to 2,039 s each on 16 vCPUs (AMD EPYC).", "r²SCAN relaxation of the stack in our DFT code, 10 runs (380 atoms): 236 to 655 s each on 16 vCPUs (Intel Xeon)."]}